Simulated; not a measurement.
{"formula": "CuSb6O8(SO4)2", "space_group": "P-1", "property": "surface energy and band edges", "of": {"face": "(0 1 -1)", "termination": "O, with OS at 1.47 Å beneath it as cut"}, "method": {"name": "r²SCAN+rVV10 on a slab, with HSE06 for the band edges that are marked so", "program": "dft", "known_error": "Magnets with a gap are untested, and on ten faces of other crystals ionisation energies were on average 0.8 eV too low in r²SCAN and 0.4 eV off in HSE06, and up to 1.7 and 1.1 too low."}, "notes": ["The slab was started in the crystal's magnetic order, and no other was tried at the face.", "The band edges are the crystal's own, and leave out the face's states in the gap.", "Layers, chains or molecules can stay where the learned potential left them, with forces under the limit, so the outer atoms' moves are unsure.", "The moments are sizes, for each element's outermost atoms, however deep those lie. Each is within a sphere whose radius is about 0.4 of its atom's shortest bond, so a change in that bond at the face changes the value by that alone.", "The cut isn't flat, but goes round some atoms.", "The slab's atoms weren't shaken in DFT, so any distortion that orders the orbitals at the face may have been missed. In our tests with a U on six faces whose ions have a choice of orbitals, shaking lowered two surface energies, by 12 and 23%.", "The slab is bare and stoichiometric. A learned potential (PET-OMat) chose its cut and starting positions, from which r²SCAN+rVV10 relaxed it, with its middle held. A reconstruction may have been missed.", "The values leave out spin–orbit coupling.", "The remaining notes are on the crystal's structure and ground state.", "r²SCAN binds monovalent Cu in oxides too weakly against divalent Cu and the metal, by about 0.1 eV for each Cu atom in our test against measurement. So it makes Cu₂O unstable against CuO and Cu, though the real one is stable.", "Without a U, the gap in r²SCAN+rVV10 of a compound with moments on an open d shell can be several times too narrow.", "r²SCAN+rVV10 can choose the wrong magnetic order, or give one to a crystal that really has none."], "caution": "Some of these results are doubtful; see the notes after them.", "values": {"surface_energy_J_per_m2": 0.5, "ionisation_energy_eV": 7.19, "electron_affinity_eV": 5.83, "ionisation_energy_hse06_eV": 7.74, "electron_affinity_hse06_eV": 4.82, "gap_at_face_eV": 1.26, "filled_surface_states_above_valence_top_eV": 0.1, "tensile_surface_stress_averaged_over_directions_N_per_m": 0.9, "outer_atoms_move_out_from_slab_middle_A": {"O": -0.18}, "moment_within_spheres_of_topmost_atoms_μB": {"Cu": 0.64}, "their_moment_within_spheres_in_the_crystal_μB": {"Cu": 0.66}}, "structure": {"cell": {"a": 5.514, "b": 7.654, "c": 9.263, "alpha": 96.37, "beta": 93.7, "gamma": 109.89}, "sites": [["Cu", "1a", 0, 0, 0], ["Sb", "2i", 0.2963, 0.9822, 0.7195], ["Sb", "2i", 0.3423, 0.356, 0.303], ["Sb", "2i", 0.3431, 0.6636, 0.9829], ["O", "2i", 0.0361, 0.16, 0.1835], ["O", "2i", 0.058, 0.5187, 0.2715], ["O", "2i", 0.1058, 0.2603, 0.5982], ["O", "2i", 0.2482, 0.8499, 0.2533], ["O", "2i", 0.323, 0.7342, 0.4791], ["O", "2i", 0.3314, 0.129, 0.9227], ["O", "2i", 0.4422, 0.7985, 0.7961], ["O", "2i", 0.4638, 0.48, 0.1278], ["S", "2i", 0.1283, 0.712, 0.3559]], "relaxed_in": "r²SCAN+rVV10", "starting_structure": "a measured one from the Crystallography Open Database", "slab": {"atoms": 150, "thickness_A": 18.2, "surface_cell": {"a": 5.51, "b": 21.78, "gamma": 92.3}}}, "ground_state": {"method": "r²SCAN+rVV10", "program": "dft", "energy_above_hull_meV_per_atom": 10, "magnetic_order": "antiferromagnetic"}, "notes_on_the_results": {"notes": ["Relaxing moves O atoms by up to 1.1 Å, so the values are of a face that has rearranged, and may no longer end as it was cut.", "The surface stress isn't converged with thickness: a thinner slab gives 0.7 N/m.", "The cut breaks 6.7 Sb–O (2.27 to 2.38 Å) bonds per nm², besides 3.3 Sb–O (2.91 Å) contacts, for the two new faces together."]}, "run_times": {"this_property": ["The learned potential PET-OMat, first guess at the structure, which DFT may not use (50 atoms): 21 s on 4 vCPUs (AMD EPYC).", "The learned potential PET-OMat, screening and relaxations of candidate slabs, 5 runs: from 16 s (at most 96 atoms) to 26 min (at most 200 atoms, 13 faces) on 16 vCPUs, summing to 47 min.", "r²SCAN+rVV10 relaxation in a fixed cell, 6 runs (spin-polarised, cell with vacuum): from 2.5 min (100 atoms, 3 k-points, 9 steps) to 3.5 min (150 atoms, 6 k-points, 8 steps) on 16 vCPUs (AMD EPYC), summing to 18 min.", "r²SCAN+rVV10 single point, 12 runs (spin-polarised): from 18 s (50 atoms, 16 k-points) to 3.1 min (150 atoms, 4 k-points, cell with vacuum) on 16 vCPUs (AMD EPYC), summing to 16 min.", "r²SCAN+rVV10 single point with band energies, 4 runs (spin-polarised): from 20 s (50 atoms, 12 k-points, bands at 1 k-point) to 8.0 min (150 atoms, 8 k-points, bands at 22 k-points, cell with vacuum) on 16 vCPUs (AMD EPYC), summing to 20 min.", "HSE06 single point with band energies (50 atoms, 12 k-points, bands at 2 k-points, spin-polarised): 97 s on 32 vCPUs (AMD EPYC).", "HSE06 single point, 3 runs (spin-polarised, cell with vacuum): from 3.5 min (50 atoms, 6 k-points) to 9.5 min (100 atoms, 3 k-points) on 16 vCPUs (AMD EPYC), summing to 20 min.", "Together these used 33 vCPU-hours.", "These runs were for 3 cuts of its faces together."]}}